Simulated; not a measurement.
{"formula": "HoPtAl", "space_group": "Pnma", "property": "surface energy and work function", "of": {"face": "(1 0 0)", "termination": "Ho, with Al at 0.78 Å beneath it as cut"}, "method": {"name": "r²SCAN on a slab", "program": "our DFT code", "known_error": "In our r²SCAN tests, work functions were 0.2 eV too low on average and up to 0.7 (37 faces of 16 crystals), and five elements' mean surface energies within 21% of measurement; compounds' are untested."}, "notes": ["The surface stress is rough: in our test on one face of a metal, it went from 0.8 to 1.9 N/m with the mesh and the thickness.", "The cut breaks 17.7 Ho–Al (3.18 to 3.24 Å), 11.8 Ho–Ho (3.57 to 3.58 Å), 11.8 Ho–Pt (3.05 Å), 5.9 Al–Al (3.11 Å) and 5.9 Pt–Al (2.58 Å) bonds per nm², for the two new faces together.", "The slab is bare and stoichiometric. A learned potential (PET-OMat) chose its cut and starting positions, from which r²SCAN relaxed it. A reconstruction may have been missed, and no other thickness was tried.", "The values leave out spin–orbit coupling.", "The remaining notes are on the crystal's structure and ground state.", "Ho is calculated as trivalent, with its 4f electrons held in the core, so their moment and levels are left out. Its PAW file is pslibrary's, regenerated with an added f projector that was set by agreement with VASP.", "The ground state's values with spin–orbit coupling are our DFT code's without it, plus the changes that VASP finds in r²SCAN, since our DFT code can't add it with our PAW files that hold 4f electrons in the core."], "caution": "The crystal's structure or ground state is in some doubt; see the notes after the results.", "values": {"surface_energy_J_per_m2": 1.51, "work_function_eV": 2.84, "tensile_surface_stress_averaged_over_directions_N_per_m": 1.4, "outer_atoms_move_out_from_slab_middle_A": {"Ho": -0.21}}, "structure": {"cell": {"a": 6.84, "b": 4.39, "c": 7.7}, "sites": [["Ho", "4c", 0.0294, 0.25, 0.181], ["Pt", "4c", 0.2714, 0.25, 0.8828], ["Al", "4c", 0.144, 0.25, 0.5634]], "relaxed_in": "r²SCAN", "starting_structure": "a calculated one from the Materials Project", "slab": {"atoms": 24, "thickness_A": 13.7, "surface_cell": {"a": 4.39, "b": 7.7, "gamma": 90.0}}}, "ground_state": {"method": "r²SCAN", "program": "our DFT code", "energy_above_hull_meV_per_atom": 0, "magnetic_order_without_4f_moments": "none"}, "notes_on_the_results": {"notes": ["The remaining notes are on the crystal's structure and ground state.", "Learned potentials relaxed some other structures of this formula and put them higher, and DFT didn't calculate them, so one may still be lower."]}, "run_times": {"this_property": ["The learned potential PET-OMat, first guess at the structure, which DFT may not use (12 atoms): 8 s on 4 vCPUs (Intel Xeon).", "The learned potential PET-OMat, screening and relaxations of candidate slabs, 3 runs (at most 112 atoms): from 40 s (1 face) to 4.0 min (13 faces) on 16 vCPUs (AMD EPYC), summing to 5.4 min.", "Our DFT code, r²SCAN relaxation in a fixed cell, 3 runs (cell with vacuum): from 23 s (24 atoms, 45 k-points, 4 steps) to 69 s (36 atoms, 36 k-points, 5 steps) on 16 vCPUs (AMD EPYC), summing to 2.2 min.", "Our DFT code, r²SCAN single point, 6 runs: from 17 s (12 atoms, 1,040 k-points) to 61 s (36 atoms, 78 k-points, cell with vacuum) on 16 vCPUs (AMD EPYC), summing to 3.3 min.", "Together these used 2.9 vCPU-hours.", "These runs were for 3 cuts of its faces together."]}}